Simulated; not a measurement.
{"formula": "MnCr2HfS6", "space_group": "R3", "property": "magnetocrystalline anisotropy and orbital moments", "method": {"name": "r²SCAN with spin–orbit coupling, in the projected form, by second variation, without the spins' canting", "program": "dft", "known_error": "On insulators with first-row d³ or high-spin d⁵ ions in our tests, it missed the measured anisotropy by up to 0.35 meV per magnetic atom. On eight of those in the DFT code, second variation missed by up to 0.13 meV, which was half of that crystal's measured value, and gave the wrong sign for one with a tiny anisotropy. r²SCAN has no unique form for spins that can tilt. On 60 random magnets with small cells, in the DFT code but with older PAW data and coarser k-meshes, the spin–orbit part in its multicollinear form, which we trust less, differed from the projected form's by a median of 21%, and had the other sign for 6."}, "notes": ["With so heavy an element, second variation can be a third off a self-consistent result.", "The anisotropy is for 0 K, and includes the dipolar energy. We haven't tested the orbital moments against measurements.", "The remaining notes are on the crystal's structure and ground state.", "r²SCAN can choose the wrong magnetic order, or give one to a crystal that really has none."], "caution": "Some of these results are doubtful; see the notes after them.", "values": {"anisotropy_constant_MJ_per_m3": -0.12, "anisotropy_energy_meV_per_magnetic_atom": -0.047, "easy_plane_at_right_angles_to": "c", "direction_is_clear_of_the_known_error": false, "spin_magnetisation_T": 0.06, "orbital_moments_μB": {"spins along c": {"Mn": 0.005, "Cr1": -0.015, "Cr2": -0.019, "Hf": -0.008}, "spins along a": {"Mn": 0.004, "Cr1": -0.016, "Cr2": -0.015, "Hf": -0.005}}}, "structure": {"cell": {"a": 6.177, "c": 16.871}, "sites": [["Mn", "3a", 0, 0, 0], ["Cr", "3a", 0, 0, 0.1916], ["Cr", "3a", 0, 0, 0.6919], ["Hf", "3a", 0, 0, 0.5035], ["S", "9b", 0.0302, 0.6866, 0.2678], ["S", "9b", 0.0301, 0.3469, 0.7668]], "relaxed_in": "r²SCAN", "starting_structure": "a calculated one from the Alexandria database"}, "ground_state": {"method": "r²SCAN", "program": "dft", "energy_above_hull_meV_per_atom": 101, "magnetic_order": "ferrimagnetic"}, "notes_on_the_results": {"notes": ["In the calculated order, spins are opposed in all of the Cr1–Mn pairs at 3.23 Å and in all of the Cr2–Mn pairs at 3.59 Å. An element's sites are numbered as they come in the structure. The real crystal's pattern can be another.", "Spin–orbit coupling is added to the collinear state by second variation. In r²SCAN the spin moments within atomic spheres are Mn −4.18, Cr1 2.65, Cr2 2.73, Hf −0.04, S1 −0.05, S2 −0.06 μB. The magnetic atoms are taken to be those of Mn, Cr1 and Cr2. Without spin–orbit coupling, and on a rough k-mesh, the gap is about 0.7 eV.", "The spins come out lying in the plane at right angles to c. Along c they cost 0.047 meV per magnetic atom more, so K = −0.122 MJ/m³. K is less than semilocal functionals usually miss by in an insulator, so which direction is easier isn't settled.", "In meV per magnetic atom, the energy along a less that along c is made of −0.046 from spin–orbit coupling in second variation and −0.001 from the dipolar fields between the atoms (without a sample's shape). Half the change in each element's spin–orbit energy is Mn −0.019, Cr −0.009, Hf −0.019, S +0.000. That splits what two elements cause together equally between them, and would add up to the first part if second order were exact.", "Orbital moments are means over a site's atoms, projected on orthogonalised (Löwdin) atomic orbitals, in second variation, and positive where parallel to the atom's spin.", "The anisotropy field 2|K|/M would be 4.9 T, but no field, magnetic hardness or energy product is given as a value, since K's sign isn't settled.", "The dipolar part is summed over the spin density of the run without spin–orbit coupling. It leaves out each atom's field on itself, taking an atom to be all the points that lie nearest to it.", "In its projected form, r²SCAN sees the spin density only along the direction that is being tested, so a tilt of the spins away from that direction has no exchange field. Symmetry lets the spins cant when they lie along some of these directions. The projected form leaves out the energy of that canting, which can exceed the whole anisotropy, and reverse its sign. Second variation in the multicollinear form, which includes canting but can also give an ion a false anisotropy, above all one of spin ½, would make the whole energy along a less that along c −0.064 meV per magnetic atom, in place of −0.047.", "The finest k-mesh has 784 points, with a smearing of 0.05 eV. The directions are compared by their free energies at that smearing. The PAW data and the cutoff, of 528 eV, are the defaults of the DFT code.", "The remaining notes are on the crystal's structure and ground state.", "Without a U, the gap in r²SCAN of a compound with moments on an open d shell can be several times too narrow."]}, "run_times": {"this_property": ["r²SCAN single point (10 atoms, 98 k-points, spin-polarised): 16 s on 4 vCPUs (Intel Xeon).", "NumPy and SciPy, dipolar sum over the spin density: 5 s on 4 vCPUs (Intel Xeon).", "r²SCAN single point with force-theorem magnetic anisotropy, continued from the converged state, 3 runs (10 atoms, 98 k-points, spin-polarised): from 32 s to 2.4 min (784-point k-mesh for the non-self-consistent bands) on 4 vCPUs (Intel Xeon), summing to 4.8 min.", "Together these used 21 vCPU-minutes."]}}